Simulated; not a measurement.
{"formula": "MnSn2TeO8", "space_group": "Cmmm", "property": "plasma frequency and Fermi velocity", "method": {"name": "r²SCAN+U (U = 1.7 eV on Mn)", "program": "The DFT code and BoltzTraP2 26.3.1", "known_error": "In our tests on 28 metals, its plasma frequencies missed the measured ones by 13% in the median and were mostly too high, most of all in the magnets Fe and FeSn, at 1.7 and 2.6 times the measured."}, "notes": ["BoltzTraP2 interpolated the bands from 128 irreducible k-points. The sums over the Fermi surface are at 300 K, without spin–orbit coupling. The plasma frequency is Drude's, unscreened. All electrons are taken to have one mean free path λ, which isn't calculated. Correlations that make electrons heavier are left out.", "These figures depend on the U, and this method can leave a real Mott insulator metallic.", "These are the figures of the magnetic order that is given, and can change much with that order.", "The remaining notes are on the crystal's structure and ground state.", "r²SCAN+U can choose the wrong magnetic order, or give one to a crystal that really has none."], "caution": "The crystal's structure or ground state is in some doubt; see the notes after the results.", "structure": {"cell": {"a": 6.674, "b": 6.681, "c": 6.418}, "sites": [["Mn", "2a", 0, 0, 0], ["Sn", "4l", 0, 0.5, 0.2448], ["Te", "2d", 0, 0, 0.5], ["O", "4g", 0.3073, 0, 0], ["O", "4h", 0.2972, 0, 0.5], ["O", "8n", 0, 0.1909, 0.2769]], "relaxed_in": "r²SCAN+U (U = 1.7 eV on Mn)", "starting_structure": "a calculated one from the Alexandria database"}, "values": {"plasma_frequency_eV": 1.63, "rms_fermi_velocity_1e5_m_per_s": 3.44, "resistivity_times_mean_free_path_1e-16_ohm_m2": 79.9, "lowest_plasma_frequency_eV": 1.41, "highest_plasma_frequency_eV": 1.9, "resistivity_times_mean_free_path_along_best_axis_1e-16_ohm_m2": 48.1, "resistivity_times_mean_free_path_along_worst_axis_1e-16_ohm_m2": 165}, "ground_state": {"method": "r²SCAN+U", "program": "dft", "energy_above_hull_meV_per_atom": 50, "magnetic_order": "antiferromagnetic", "kind_of_order_is_decided_in_this_method": false}, "notes_on_the_results": {"notes": ["The plasma frequency is 1.90 eV along a, 1.53 along c and 1.41 along b, with a root mean square of 1.63. On their own k-mesh, these sums have 0.10 states per eV and atom at the Fermi level.", "The resistivity times λ is 48.1 × 10⁻¹⁶ Ω m² along a, 93.7 along c and 165 along b, with a harmonic mean of 79.9.", "The remaining notes are on the crystal's structure and ground state.", "The magnetic order is undecided, since the lowest states are too close to rank with confidence.", "The crystal comes out as a metal with its U, which suits insulators: a U favours moments, and an order of charges or orbitals that would open a gap can be missed."]}, "run_times": {"this_property": ["r²SCAN+U single point with band energies, 3 runs (24 atoms, 320 k-points, spin-polarised): from 40 s (bands at 54 k-points) to 73 s (bands at 320 k-points) on 16 vCPUs (AMD EPYC), summing to 3.0 min.", "BoltzTraP2, band interpolation and Boltzmann transport, 2 runs (24 atoms, 4 bands): 4 s (54 irreducible k-points) and 4 s (128 irreducible k-points) on 4 vCPUs (AMD EPYC).", "Together these used 49 vCPU-minutes."]}}